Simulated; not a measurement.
{"formula": "KCu4AsS4", "space_group": "P2_1", "property": "relaxed structure and ground state", "method": {"name": "LDA", "program": "dft", "in_general": "The crystal is relaxed with density functional theory in a plane-wave PAW code, using LDA, the local density approximation, with spin. DFT starts from a learned potential's guess (PET-MAD or PET-OMat) where that lies near the starting structure, and from the starting structure too where the guess goes far. A few collinear magnetic orders are tried wherever a moment survives, and the relaxation keeps the starting symmetry unless such an order lowers it. All this is at 0 K, for perfectly ordered crystals, without zero-point energy, spin–orbit coupling, a Hubbard U or long-range dispersion forces.", "caveats": ["Its PAW files were made for PBE, and in tests two programs' LDA formation energies typically differed by 0.01 eV per atom, and by 0.02 in oxides."]}, "values": {"volume_Å3_per_atom": 17.87, "density_g_per_cm3": 4.61, "formation_energy_eV_per_atom": -0.418, "band_gap_eV": 1.01, "least_direct_gap_eV": 1.01, "magnetic_order": "none"}, "structure": {"cell": {"a": 6.299, "b": 6.24, "c": 9.281, "beta": 101.53}, "sites": [["K", "2a", 0.1755, 0, 0.1369], ["Cu", "2a", 0.1364, 0.4903, 0.3876], ["Cu", "2a", 0.206, 0.1393, 0.5461], ["Cu", "2a", 0.4229, 0.1206, 0.8742], ["Cu", "2a", 0.4741, 0.8317, 0.5325], ["As", "2a", 0.3045, 0.6477, 0.7388], ["S", "2a", 0.0351, 0.4379, 0.6031], ["S", "2a", 0.1107, 0.9131, 0.81], ["S", "2a", 0.3472, 0.4457, 0.9484], ["S", "2a", 0.441, 0.6243, 0.3404]], "relaxed_in": "LDA", "starting_structure": "a measured one from the Crystallography Open Database", "before_relaxation": {"space_group": "P2_1", "cell": {"a": 6.616, "b": 6.387, "c": 9.557, "beta": 103.38}, "sites": [["K", "2a", 0.1787, 0, 0.1367], ["Cu", "2a", 0.1379, 0.4965, 0.3891], ["Cu", "2a", 0.2065, 0.1414, 0.5634], ["Cu", "2a", 0.426, 0.1211, 0.8755], ["Cu", "2a", 0.4773, 0.8515, 0.5144], ["As", "2a", 0.2947, 0.6365, 0.7478], ["S", "2a", 0.035, 0.4436, 0.6034], ["S", "2a", 0.1169, 0.9042, 0.8069], ["S", "2a", 0.3341, 0.4398, 0.9491], ["S", "2a", 0.4385, 0.6191, 0.3415]]}}, "measured": ["Measured at an unlisted temperature: a = 6.616 Å, b = 6.387 Å, c = 9.557 Å and β = 103.38° (Yao et al., Journal of Solid State Chemistry, 2012; COD 1562758). The relaxed volume is 9.0% smaller. In the measured cell, the relaxed fractional coordinates put every atom within 0.22 Å of its measured place."], "notes_on_the_results": {"notes": ["Relaxed KCu₄AsS₄: space group P2_1, 20 atoms in the primitive cell, 17.87 Å³ per atom, 4.61 g/cm³", "Neighbours: K has 7 S at 3.00 to 3.57 Å, 2 Cu at 3.23 and 3.48 Å and 2 As at 3.38 and 3.57 Å [2 more S at 4.12 to 4.15 Å]. Cu1 has 4 S (3 at 2.21 to 2.24 and 1 at 3.00 Å) and 3 Cu (1 at 2.53, 1 at 2.61 and 1 at 2.63 Å) [CuS₄, with angles of 87 to 130°]. Cu2 has 4 S (3 at 2.23 to 2.27 and 1 at 2.99 Å) and 4 Cu at 2.53 to 2.63 Å. Cu3 has 4 S at 2.22 to 2.33 Å [CuS₄ tetrahedron, angles 103 to 113°]. Cu4 has 2 S at 2.18 Å (156° apart), 3 Cu (1 at 2.57, 1 at 2.58 and 1 at 2.61 Å) and 1 As at 2.63 Å. As has 3 S (1 at 2.23, 1 at 2.29 and 1 at 2.31 Å), 1 Cu at 2.63 Å and 1 K at 3.38 Å. S1 has 4 Cu (3 at 2.23 to 2.27 and 1 at 3.00 Å), 1 As at 2.31 Å and 1 K at 3.00 Å. S2 has 3 Cu (1 at 2.21, 1 at 2.33 and 1 at 2.99 Å), 1 As at 2.23 Å and 2 K at 3.03 and 3.24 Å. S3 has 2 Cu at 2.22 and 2.25 Å, 1 As at 2.29 Å and 3 K (1 at 3.25, 1 at 3.28 and 1 at 3.57 Å). S4 has 5 Cu at 2.18 to 2.32 Å and 1 K at 3.26 Å.", "DFT ends in this structure both from the starting structure and from a learned potential's guess.", "Formation energy: −0.418 eV per atom, from bcc K (space group Im-3m), fcc Cu (space group Fm-3m), grey As (space group R-3m) and orthorhombic S₈ (space group Fddd).", "Magnetism: no moments survive from a start with parallel spins.", "Band gap (LDA): 1.01 eV, direct, at a point near k = (0.16, 0, −0.14). Here k is in the reciprocal axes of the conventional cell."]}, "run_times": {"this_calculation": ["LDA single point, 3 runs (20 atoms): from 40 s (24 k-points, spin-polarised) to 67 s (120 k-points) on 4 vCPUs (Intel Xeon), summing to 2.5 min.", "LDA relaxation, 2 runs (20 atoms): 33 s (18 k-points, 6 steps) and 46 s (24 k-points, 7 steps) on 4 vCPUs (Intel Xeon).", "LDA single point with band energies (20 atoms, 24 k-points, bands at 75 k-points): 75 s on 16 vCPUs (Intel Xeon).", "LDA single point with band energies, 2 runs (20 atoms, 24 k-points): 24 s (bands at 11 k-points) and 29 s (bands at 18 k-points) on 4 vCPUs (Intel Xeon).", "Together these used 39 vCPU-minutes."]}}